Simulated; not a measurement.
{"formula": "CrRh3", "space_group": "Pm-3m", "property": "lattice thermal conductivity", "of": {"temperature_K": 600}, "method": {"name": "the phonons' Boltzmann equation with three-phonon, four-phonon and isotope scattering but none by electrons or spins, and wave-like tunnelling between branches, on forces from r²SCAN", "program": "The DFT code, phono3py 4.13 and FourPhonon 1.3, with our own scripts for the force constants", "known_error": "In our test on six metals, against the lattice's part in published calculations that have the electrons' scattering, three came within 15% and three were about 2 to 4 times too high, and four carbides and nitrides that we checked for their high values were 4 to 9 times too high."}, "notes": ["The conductivity is a mean over directions, for the perfect lattice as it is at 0 K, whether or not that survives to this temperature.", "The force constants were fitted to the forces in 54 randomly displaced supercells, without the long-range forces of Born charges, which need a gap.", "The forces are those of the antiferromagnetic state that was calculated, at 0 K. Heat that the spins carry is left out, and so is their scattering of phonons. That scattering would lower the lattice's part, above all where the spins are disordered.", "In r²SCAN the crystal has no gap, or one of under 0.1 eV. Heat that electrons carry, which is most of a good metal's, is left out, and so is their scattering of phonons. In our test, InAs, InSb and black phosphorus, whose calculated gaps are under 0.1 eV, came within 13% of their measured conductivities. Cu, TiC and θ-TaN came within 15% of the lattice's part in published calculations that have that scattering, but W was 4 times as high. Al was about 2 to 3.5 times as high as published even without it. TiN, HfN, TaC and NbC, which were checked for their high values, were 4 to 9 times as high as published lattice parts.", "The strongest bonds set the cubic forces' share, which says little of a loosely held atom.", "The carriers' medians are weighted by the heat that each mode carries, and that of the free path needn't be the product of the other two. These medians follow whichever modes still carry the heat, so more scattering can raise them.", "Branches are counted from the lowest at each wavevector.", "The phonons' mesh has 3,375 wavevectors, and a listed mode's share of the heat is that of all its equivalent wavevectors together. The modes nearest Γ also stand for the longer waves that the mesh misses, so their shares, and those of the lowest frequencies, depend on the mesh. The four-phonon rates are sampled at random, so the lifetime and share of a mode that is scattered mostly that way can be far off.", "Tunnelling between branches is in the conductivity, and is left out of the shares of the heat and of the medians. Tunnelling isn't calculated again for any figure in grains, with one isotope or without four-phonon scattering.", "The grains' walls are taken to scatter every phonon.", "The heat capacity and the diffusivity too are the vibrations' alone.", "The supercells' electrons are smeared by 0.2 eV, which weakens any anomaly that comes from the Fermi surface.", "Wavevectors q are in the reciprocal axes of the conventional cell.", "The remaining notes are on the crystal's structure and ground state.", "r²SCAN can give a metal moments that are too large, or that the real one lacks, and can choose the wrong order."], "structure": {"cell": {"a": 3.784}, "sites": [["Cr", "1a", 0, 0, 0], ["Rh", "3c", 0, 0.5, 0.5]], "relaxed_in": "r²SCAN", "starting_structure": "a calculated one from the Materials Project"}, "values": {"conductivity_W_per_m_K": 7.7, "isotopically_pure_conductivity_W_per_m_K": 7.7, "conductivity_in_100_nm_grains_W_per_m_K": 6.5, "lattice_thermal_diffusivity_mm2_per_s": 2.6, "isochoric_heat_capacity_MJ_per_m3_K": 3.01, "heat_carriers": {"median_free_path_nm": 11, "median_speed_km_per_s": 2.4, "median_lifetime_ps": 5.4, "percent_of_heat_capacity_that_carries_half_the_heat": 5.8}, "frequency_below_which_heat_is_carried_cm-1": {"50%": 124, "90%": 182}, "percent_of_heat_by_frequency_cm-1": {"0 to 40": 9, "40 to 60": 5, "60 to 80": 7, "80 to 100": 10, "100 to 120": 14, "120 to 140": 21, "140 to 160": 11, "160 to 180": 11, "180 to 200": 7, "over 200": 4}, "percent_of_heat_by_branch": {"1": 18, "2": 24, "3": 30, "4": 5, "5": 3, "6": 5, "7 to 12": 14}, "modes_that_carry_the_most_heat": [{"branch": 3, "at": "q = (1/15, 0, 0)", "equivalent_wavevectors": 6, "frequency_cm-1": 34, "speed_km_per_s": 5.7, "lifetime_ps": 38, "percent_of_heat": 4.2}, {"branch": 1, "at": "q = (1/15, 1/15, 0)", "equivalent_wavevectors": 12, "frequency_cm-1": 24, "speed_km_per_s": 2.9, "lifetime_ps": 46, "percent_of_heat": 2.2}, {"branch": 3, "at": "q = (1/5, 2/15, 1/15)", "equivalent_wavevectors": 48, "frequency_cm-1": 124, "speed_km_per_s": 4.1, "lifetime_ps": 7.9, "percent_of_heat": 2.1}, {"branch": 3, "at": "q = (1/15, 1/15, 0)", "equivalent_wavevectors": 12, "frequency_cm-1": 53, "speed_km_per_s": 6.0, "lifetime_ps": 8.8, "percent_of_heat": 1.8}, {"branch": 3, "at": "q = (2/15, 1/15, 0)", "equivalent_wavevectors": 24, "frequency_cm-1": 78, "speed_km_per_s": 5.4, "lifetime_ps": 5.4, "percent_of_heat": 1.4}, {"branch": 3, "at": "q = (2/15, 1/15, 1/15)", "equivalent_wavevectors": 24, "frequency_cm-1": 88, "speed_km_per_s": 5.5, "lifetime_ps": 4.7, "percent_of_heat": 1.2}, {"branch": 3, "at": "q = (2/15, 2/15, 1/15)", "equivalent_wavevectors": 24, "frequency_cm-1": 106, "speed_km_per_s": 5.0, "lifetime_ps": 5.9, "percent_of_heat": 1.2}, {"branch": 3, "at": "q = (4/15, 2/15, 1/15)", "equivalent_wavevectors": 48, "frequency_cm-1": 139, "speed_km_per_s": 3.0, "lifetime_ps": 7.4, "percent_of_heat": 1.1}], "heat_capacity_weighted_anharmonic_linewidth_percent_of_frequency": 1.1, "cubic_forces_at_classical_thermal_displacements_percent_of_harmonic": 19, "four_phonon_percent_of_heat_carrying_phonons_scattering": 26, "tunnelling_percent_of_conductivity": 2}, "ground_state": {"method": "r²SCAN", "program": "dft", "energy_above_hull_meV_per_atom": 0, "magnetic_order": "antiferromagnetic"}, "notes_on_the_results": {"notes": ["The conductivity would be 56% higher without four-phonon scattering, and 2% lower in the relaxation-time approximation. The rise without four-phonon scattering is more than those collisions' share suggests, partly since it rests on modes with little other scattering, which are sampled coarsely.", "Our own correction for the longest sound waves, which phono3py's mesh samples poorly, gives 4% of the conductivity.", "A separate calculation of its harmonic spectrum, by frozen waves, found no imaginary mode at its own wavevectors.", "The remaining notes are on the crystal's structure and ground state.", "An estimate puts this formula's other structure higher. It rests on a stored DFT result in the DFT code's r²SCAN."]}, "run_times": {"this_property": ["Drawing of randomly displaced supercells: 1 s on 4 vCPUs (AMD EPYC).", "r²SCAN single point, 58 runs (spin-polarised): from 49 s (24 atoms, 60 k-points) to 9.2 min (40 atoms, 36 k-points) on 16 vCPUs, summing to 2.2 h.", "phono3py and FourPhonon, phonon Boltzmann transport with three-phonon scattering and randomly sampled four-phonon processes, after a fit of force constants to given forces (4 atoms, 3,375 three-phonon q-points): 93 s on 16 vCPUs (AMD EPYC).", "Together these used 35 vCPU-hours."]}}